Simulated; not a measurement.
{"formula": "Sr3Pt4Zn7", "space_group": "C2/m", "property": "orbital make-up of the electronic states", "method": {"name": "r²SCAN, with Löwdin's projections of the states", "program": "our DFT code", "known_error": "In our tests on 61 crystals, our DFT code and VASP agreed within 0.05 eV on a centre and 1 point on a share nine times in ten, but another choice of orbitals often changes a share by 10 to 60% of itself, and typically moves a centre by 0.1 eV, or by 0.3 for an early metal's d and 0.7 for a metal's p."}, "notes": ["Our DFT code projects the states on free atoms' orbitals, made orthogonal by Löwdin's method, and our own script averages over energy, so counts and shares are approximate.", "A shell's centre is the mean energy of the middle 80% of its filled states, over all its element's atoms, and its marks are the means around their 10% and 90% points. Its count includes its share of the bonds, so a formally empty shell has one too.", "In our tests against measurement (in arXiv:1505.05245 and arXiv:2007.11150), r²SCAN put the d states of Zn and Cd 1.6 to 3.2 eV too high.", "Energies are from the Fermi level, and states are counted down to −12 eV, or −17 for Zn 3d. A shell may have gaps between its marks, so its centre is a mean and needn't be a level. Weight in a distant band can pull a mark far out, and the centre too.", "Densities of states are of both spins, and are converged to about 5%, except beside narrow peaks and in dips. Those at the Fermi level are averaged over about 0.1 eV, so beside a steep edge they take in its tail.", "The empty d shell of Sr is projected on for the shares, and not for the counts.", "The d shell of Sr is wide enough to take in part of the neighbours' states, so its weight at the Fermi level can be too high.", "These states are calculated without spin–orbit coupling, which would split Pt 5d."], "caution": "Some of these results are doubtful; see the notes after them.", "values": {"filled_shells": {"Pt 5d": {"electrons_per_atom": 9.5, "centre_eV": -3.13, "lower_mark_eV": -4.7, "upper_mark_eV": -2.1}, "Zn 3d": {"electrons_per_atom": 10.0, "centre_eV": -7.41, "lower_mark_eV": -7.7, "upper_mark_eV": -7.0}}, "states_at_the_fermi_level_per_eV_per_atom": 0.42, "mean_states_per_eV_per_atom_in_ranges_from_the_fermi_level": {"−1.5 to 0 eV": 0.33, "−0.3 to 0 eV": 0.34, "0 to 0.3 eV": 0.43, "0 to 1.5 eV": 0.44}, "shares_at_the_fermi_level_percent": {"Sr 4d": 26, "Pt 5d": 14, "Zn 3d": 1, "the rest": 60}, "states_at_the_fermi_level_per_eV_per_atom_of_its_element": {"Sr 4d": 0.51, "Pt 5d": 0.2, "Zn 3d": 0.007}}, "structure": {"cell": {"a": 16.003, "b": 4.388, "c": 9.604, "beta": 125.7}, "sites": [["Sr", "2a", 0, 0, 0], ["Sr", "4i", 0.3058, 0, 0.3024], ["Pt", "4i", 0.1124, 0, 0.8246], ["Pt", "4i", 0.3357, 0, 0.7094], ["Zn", "2c", 0, 0, 0.5], ["Zn", "4i", 0.1495, 0, 0.4177], ["Zn", "4i", 0.3193, 0, 0.9754], ["Zn", "4i", 0.4992, 0, 0.7224]], "relaxed_in": "r²SCAN", "starting_structure": "a calculated one from the Alexandria database"}, "ground_state": {"method": "r²SCAN", "program": "our DFT code", "energy_above_hull_meV_per_atom": 48, "magnetic_order": "none"}, "notes_on_the_results": {"notes": ["Within 1.5 eV of the Fermi level the density of states, per eV and atom and averaged over about 0.1 eV, is highest (0.47) at +1.40 eV. Within 1.5 eV of the Fermi level it is lowest (0.26) at −0.55 eV.", "The rest of the states lies in shells that aren't named, such as most elements' outer s, or in no orbital, as between the atoms. At the Fermi level it is so large that the named shells are a poor description. Most metals' empty p shells aren't projected on, so their neighbours' counts and shares take in part of that weight."]}, "run_times": {"this_property": ["Our DFT code, r²SCAN single point with density of states, 2 runs (14 atoms, 9×9×9 k-mesh, 17×17×17 k-mesh for the density of states): 3.5 to 3.6 min each on 16 vCPUs (AMD EPYC).", "Of these, the runs added for the analysis of the shells (methods run: r²SCAN) used 57 vCPU-minutes.", "Of these, the runs added for the analysis of the Fermi level (methods run: r²SCAN) used 56 vCPU-minutes.", "A calculation may also rest on runs that weren't added for it."]}}